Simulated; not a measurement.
{"title": "The residual resistivity of TiN (rock salt) with Ta on sites of Ti, 12.0 for each 100 of all its sites, which is 24% of its Ti sites", "composition, at.%": {"Ti": 38.0, "N": 50.0, "Ta": 12.0}, "the perfect crystal": "TiN (rock salt), Fm-3m (225)", "series": ["The residual resistivity of TiN (rock salt) with Ta on sites of Ti", "The residual resistivity of TiN (rock salt) with defects, about 12 for each 100 of all the crystal's sites", "The residual resistivity of nitrides with Ta on sites of the other element, about 12 for each 100 of all the crystal's sites"], "method": "The Kubo–Greenwood formula, summed by our own script on the levels and velocities of plane-wave PAW DFT in VASP 6.6.1, in r²SCAN, PBEsol and LDA, all on structures that PBEsol relaxed at 520 eV on 2×2×2 k-points. Each method has one self-consistent run on each cell, on 8 other inequivalent k-points, at 400 eV, with a Gaussian smearing of 0.1 eV and the PBE PAW datasets N, Ti_pv and Ta. The runs have no spin, and no moments were tried. A periodic cell conducts perfectly by itself, so each one's conductivity, as a mean over directions, was summed with an added scattering rate η of 0.1 to 0.5 eV (a Lorentzian's half width), and fitted to 1/(ρ + aη) + cη. The result is the cells' mean ρ, and the extrapolation is our own. The atoms are at rest, so it leaves out phonons, as well as grain boundaries, surfaces, spin–orbit coupling and localisation beyond the cell.", "structures found by": "Three supercells of different shapes each had 104 Ti and 104 N sites. In each, 25 random Ti atoms were replaced by Ta. Each cell was shaken and relaxed on the learned potential PET-MAD, and PBEsol then relaxed its atoms and its cell. The disorder is frozen in, and wasn't annealed. We didn't calculate whether the crystal would hold so much, or would hold it in this form, so a real film may instead have other defects, clusters or a second phase.", "our tests": "We compared about 680 of our results with about 3 defects for each 100 sites, in PBEsol, with the dilute limit by another method and program, which they needn't match exactly. In hosts with ample carriers, about 530 defects with no spin gave a median of 0.99 times that limit, with four fifths between 0.78 and 1.22 times, and all between 0.3 and 2.5. Another 70 weak scatterers, whose limit is under 5 µΩ·cm, gave 0.8 to 2.3 times, and 34 that were run with spin 0.2 to 1.9. In semimetals and other hosts with few carriers, 46 gave 0.1 to 3.3 times. That leaves out the cases that we call unresolved and ten whose guests lay in another place, and no larger amount was compared. The functionals share these errors, so their spread is no bound on them.", "lab check": "This method narrowly passed its lab check on crystals. r²SCAN (or PBEsol, for three with moments) was off by a factor of 1.32 on average, where our limit for passing is 1.35, against the measured residual resistivities of 21 crystals with 2 to 26% of vacancies or solutes. It gave 0.6 to 1.3 times the measured value, but 3.5 times for one nitride whose perfect crystal is unstable. It put in the right order all ten pairs that differ only in amount, and whose measured values differ by over 20%. None had interstitials or exchanged atoms, and none was of NiAl, TiN, Ru, Mo, Rh or Ir.", "doubts": ["Some of these results are doubtful; see the notes after them."], "results": {"r²SCAN": {"the residual resistivity, in µΩ·cm": 3.9, "the same from each cell alone, µΩ·cm": [4.5, 3.7, 3.5], "the same from η of 0.2 to 0.6 eV, µΩ·cm": 4.4, "the same for the perfect crystal, which should give zero, µΩ·cm": 0.2, "states at the Fermi level, per eV and atom": 0.43, "the perfect crystal's states there": 0.41}, "PBEsol": {"the residual resistivity, in µΩ·cm": 3.5, "the same from each cell alone, µΩ·cm": [4.1, 3.3, 3.2], "the same from η of 0.2 to 0.6 eV, µΩ·cm": 4.0, "the same for the perfect crystal, which should give zero, µΩ·cm": 0.2, "states at the Fermi level, per eV and atom": 0.44, "the perfect crystal's states there": 0.42}, "LDA": {"the residual resistivity, in µΩ·cm": 3.6, "the same from each cell alone, µΩ·cm": [4.1, 3.3, 3.2], "the same from η of 0.2 to 0.6 eV, µΩ·cm": 4.1, "the same for the perfect crystal, which should give zero, µΩ·cm": 0.2, "states at the Fermi level, per eV and atom": 0.44, "the perfect crystal's states there": 0.42}}, "the methods' range, as % of their mean": 11, "the resistivity over the number of defects for each 100 of all the sites, µΩ·cm": {"r²SCAN": 0.32, "PBEsol": 0.29, "LDA": 0.3}, "each element's rough share of the states at the Fermi level within the atoms' spheres, in r²SCAN, %": {"Ti": 72, "N": 12, "Ta": 17}, "the relaxed cells, in PBEsol": {"density, g/cm³": 8.08, "the perfect crystal's density, g/cm³": 5.51, "swelling over the perfect crystal with as many sites, % by volume (unsure by 0.5 points or more)": 3.3, "the largest principal strain of any cell against the perfect crystal, at equal volumes, % (unsure by up to 2 points)": 0.2, "rms move of the atoms from their sites, Å": 0.03, "shortest and typical distance from an atom of the first element to the nearest of the second, Å": {"Ta–Ta": [2.98, 3.02], "Ta–Ti": [2.94, 2.99], "Ta–N": [2.1, 2.13], "Ti–Ti": [2.9, 2.96], "Ti–N": [2.06, 2.09], "N–N": [2.94, 2.97]}}, "the first cell": {"vectors, Å": [[6.392, -8.513, 6.393], [-10.631, -6.376, -0.011], [4.25, -6.39, -10.652]], "atoms, Å": [["N", -2.09, -17.02, -4.23], ["N", -2.13, -8.53, -8.53], ["N", 6.4, -14.93, -2.11], ["N", 8.55, -12.77, -2.11], ["N", 0.02, -17.03, -2.13], ["N", 2.15, -10.68, -6.4], ["N", 4.27, -8.51, -6.39], ["N", -4.25, -12.77, -6.39], ["N", 0.03, -14.9, -4.27], ["N", 2.11, -12.77, -4.31], ["N", 4.21, -10.61, -4.25], ["N", -4.26, -14.87, -4.27], ["N", 2.13, -14.91, -2.16], ["N", 4.26, -12.78, -2.13], ["N", 6.38, -10.61, -2.09], ["N", -2.13, -14.89, -2.11], ["N", -4.25, -8.52, -6.4], ["N", 4.29, -14.91, -0.04], ["N", 6.43, -12.77, 0.04], ["N", -2.12, -17.02, 0.0], ["N", -2.13, -10.64, -6.42], ["N", -0.02, -8.5, -6.38], ["N", 2.13, -6.36, -6.41], ["N", -6.4, -10.63, -6.4], ["N", -2.13, -12.75, -4.28], ["N", 0.03, -10.64, -4.24], ["N", 2.13, -8.53, -4.24], ["N", 4.26, -6.39, -4.27], ["N", -4.28, -10.64, -4.24], ["N", -0.04, -12.77, -2.15], ["N", 2.13, -10.61, -2.11], ["N", 4.25, -8.5, -2.12], ["N", -4.25, -12.77, -2.13], ["N", -0.03, -14.91, -0.01], ["N", 2.13, -12.73, 0.03], ["N", 4.26, -10.61, 0.0], ["N", -4.25, -14.88, 0.0], ["N", -4.28, -6.37, -4.24], ["N", 4.26, -12.74, 2.17], ["N", 6.39, -10.63, 2.11], ["N", -2.12, -14.89, 2.11], ["N", -2.14, -8.52, -4.27], ["N", 0.0, -6.39, -4.26], ["N", 2.13, -4.23, -4.26], ["N", -6.38, -8.51, -4.3], ["N", -2.12, -10.64, -2.1], ["N", -0.01, -8.5, -2.12], ["N", 2.13, -6.4, -2.11], ["N", -6.38, -10.67, -2.16], ["N", -2.15, -12.76, 0.0], ["N", 0.0, -10.61, -0.01], ["N", 2.13, -8.51, 0.0], ["N", 4.26, -6.42, 0.01], ["N", -4.22, -10.64, -0.01], ["N", -0.01, -12.75, 2.12], ["N", 2.12, -10.62, 2.1], ["N", 4.27, -8.52, 2.12], ["N", -4.24, -12.76, 2.11], ["N", -6.39, -6.38, -2.15], ["N", 2.17, -12.8, 4.28], ["N", 4.26, -10.63, 4.27], ["N", -4.24, -14.87, 4.25], ["N", -4.22, -8.51, -2.13], ["N", -2.12, -6.4, -2.1], ["N", -0.01, -4.29, -2.13], ["N", -8.5, -8.5, -2.17], ["N", -2.11, -8.51, 0.01], ["N", 0.0, -6.4, 0.01], ["N", 2.09, -4.29, -0.04], ["N", -6.33, -8.52, 0.04], ["N", -2.11, -10.63, 2.12], ["N", 0.0, -8.51, 2.12], ["N", 2.14, -6.41, 2.1], ["N", -6.34, -10.64, 2.11], ["N", -2.13, -12.75, 4.25], ["N", -0.02, -10.61, 4.26], ["N", 2.14, -8.5, 4.23], ["N", 4.27, -6.41, 4.22], ["N", 0.04, -17.02, -6.39], ["N", -6.38, -4.23, 0.0], ["N", 6.39, -17.06, -4.25], ["N", 8.55, -14.94, -4.26], ["N", 0.04, -19.14, -4.28], ["N", -4.22, -6.38, -0.01], ["N", -2.11, -4.26, -0.01], ["N", -0.02, -2.14, 0.03], ["N", -8.53, -6.34, -0.02], ["N", -4.23, -8.52, 2.12], ["N", -2.12, -6.39, 2.12], ["N", -0.02, -4.26, 2.12], ["N", -4.23, -14.87, -8.51], ["N", 2.13, -14.9, -6.41], ["N", 4.26, -12.78, -6.43], ["N", 6.36, -10.64, -6.38], ["N", -2.12, -14.89, -6.42], ["N", 2.14, -17.03, -4.28], ["N", 4.23, -14.92, -4.27], ["N", 6.4, -12.78, -4.32], ["N", -2.12, -12.75, -8.51], ["N", 0.02, -10.65, -8.54], ["N", 2.12, -8.53, -8.54], ["N", 4.26, -6.38, -8.52], ["N", -4.26, -10.64, -8.55], ["N", 0.0, -12.79, -6.4], ["Ti", 6.38, -12.8, -6.47], ["Ti", 2.1, -19.14, -4.26], ["Ti", 4.23, -17.03, -4.23], ["Ti", 0.02, -12.79, -8.53], ["Ti", 2.16, -10.66, -8.57], ["Ti", 4.25, -8.5, -8.52], ["Ti", 0.03, -14.88, -6.41], ["Ti", 2.13, -12.79, -6.43], ["Ti", 4.24, -10.66, -6.39], ["Ti", 0.06, -17.02, -4.24], ["Ti", 2.11, -14.92, -4.28], ["Ti", 0.0, -19.15, -2.14], ["Ti", 2.14, -17.01, -2.16], ["Ti", 4.26, -14.97, -2.14], ["Ti", -4.26, -12.78, -8.53], ["Ti", -2.12, -10.62, -8.55], ["Ti", -0.02, -8.52, -8.53], ["Ti", 2.16, -6.4, -8.51], ["Ti", -4.28, -14.84, -6.42], ["Ti", -2.13, -12.8, -6.45], ["Ti", 4.27, -6.38, -6.41], ["Ti", 0.02, -12.78, -4.26], ["Ti", 2.12, -10.63, -4.23], ["Ti", 4.27, -8.52, -4.25], ["Ti", -2.1, -17.0, -2.09], ["Ti", -0.01, -14.93, -2.15], ["Ti", 4.24, -10.58, -2.12], ["Ti", -0.01, -17.02, -0.02], ["Ti", 6.4, -10.61, 0.01], ["Ti", -2.1, -8.49, -6.44], ["Ti", 0.0, -6.41, -6.42], ["Ti", 2.14, -4.25, -6.37], ["Ti", -4.29, -12.78, -4.24], ["Ti", -0.01, -8.52, -4.23], ["Ti", -4.26, -14.88, -2.11], ["Ti", -2.14, -12.76, -2.12], ["Ti", 0.01, -10.61, -2.13], ["Ti", 2.12, -8.54, -2.12], ["Ti", 4.27, -6.4, -2.13], ["Ti", -2.13, -14.9, 0.0], ["Ti", 2.13, -10.59, 0.03], ["Ti", 4.26, -8.51, 0.0], ["Ti", -2.1, -17.02, 2.09], ["Ti", 0.0, -14.9, 2.12], ["Ti", 2.13, -12.74, 2.17], ["Ti", 4.25, -10.62, 2.11], ["Ti", -6.38, -10.64, -4.26], ["Ti", -4.27, -8.5, -4.24], ["Ti", 0.02, -4.24, -4.24], ["Ti", -4.24, -10.65, -2.14], ["Ti", -2.13, -8.52, -2.1], ["Ti", 0.0, -6.38, -2.1], ["Ti", 2.1, -4.28, -2.15], ["Ti", -4.23, -12.77, -0.01], ["Ti", -2.14, -10.62, 0.0], ["Ti", -0.01, -8.51, -0.01], ["Ti", 2.11, -6.41, -0.01], ["Ti", -4.24, -14.88, 2.11], ["Ti", -2.15, -12.76, 2.13], ["Ti", -0.01, -10.6, 2.1], ["Ti", 2.13, -8.5, 2.12], ["Ti", 4.29, -6.44, 2.13], ["Ti", -2.15, -14.86, 4.21], ["Ti", 4.29, -8.48, 4.24], ["Ti", -4.23, -6.38, -2.14], ["Ti", -2.12, -4.27, -2.12], ["Ti", -4.2, -8.51, 0.0], ["Ti", -2.12, -6.38, 0.01], ["Ti", -0.03, -4.3, -0.02], ["Ti", -4.21, -10.64, 2.11], ["Ti", -2.12, -8.51, 2.12], ["Ti", 0.0, -6.4, 2.13], ["Ti", -4.22, -12.78, 4.23], ["Ti", -2.13, -10.62, 4.24], ["Ti", -0.02, -8.51, 4.23], ["Ti", -4.21, -4.25, 0.02], ["Ti", -2.11, -2.14, 0.05], ["Ti", -6.37, -12.75, -10.64], ["Ti", -6.32, -8.47, 2.16], ["Ta", 6.39, -14.92, -4.25], ["Ta", 8.56, -12.79, -4.27], ["Ta", -2.09, -17.04, -6.42], ["Ta", 4.25, -12.76, -4.3], ["Ta", 6.34, -10.63, -4.24], ["Ta", 6.41, -12.76, -2.11], ["Ta", 0.01, -10.66, -6.4], ["Ta", 2.14, -8.52, -6.41], ["Ta", -2.1, -14.85, -4.26], ["Ta", 2.11, -12.75, -2.16], ["Ta", 2.12, -14.93, 0.0], ["Ta", 4.28, -12.74, 0.03], ["Ta", -4.27, -10.64, -6.4], ["Ta", -2.12, -10.64, -4.24], ["Ta", 2.13, -6.37, -4.25], ["Ta", -0.02, -12.75, 0.0], ["Ta", -2.12, -6.39, -4.25], ["Ta", 0.01, -12.75, 4.24], ["Ta", 2.14, -10.65, 4.23], ["Ta", -6.36, -8.52, -2.16], ["Ta", -0.01, -2.14, -2.14], ["Ta", -6.36, -10.66, -0.02], ["Ta", 2.1, -4.27, 2.13], ["Ta", -8.51, -8.5, 0.0], ["Ta", -6.37, -6.38, 0.03]]}, "notes_on_the_results": {"doubts": ["Spin–orbit coupling, which these values lack, could matter for so weak a scatterer, as the cells have 5d atoms. We haven't sized it here, but in our other runs it raised some such defects' resistivities in other hosts by half or more."]}, "run_times": ["relaxations with the learned potential PET-MAD, and not DFT, 4 runs (208 atoms): 29 to 56 s each on 4 vCPUs (AMD EPYC).", "PBEsol relaxation, in VASP, 4 runs (208 atoms): 1,105 to 4,297 s each on 32 vCPUs (AMD EPYC).", "r²SCAN single point with optical matrix elements, in VASP, 6 runs (208 atoms): 2,041 to 3,697 s each on 32 vCPUs (AMD EPYC, Intel Xeon).", "PBEsol single point with optical matrix elements, in VASP, 6 runs (208 atoms): 1,490 to 2,740 s each on 32 vCPUs (AMD EPYC, Intel Xeon).", "LDA single point with optical matrix elements, in VASP, 6 runs (208 atoms): 1,536 to 1,989 s each on 32 vCPUs (AMD EPYC)."]}